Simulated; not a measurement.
{"material": "amorphous Ge₂₉S₇₁", "nominal_atomic_percent": {"Ge": 29.0, "S": 71.0}, "how_its_cells_were_made": "A learned potential (a NEP) cooled 6 melts of about 100 atoms (starting temperature 1200 K) at 0.7 K/ps, under 0.3 GPa, and another, PET-MAD, annealed them. VASP, in r²SCAN+rVV10 without spin, then relaxed each glass's atoms and volume at 0 K. The melts were cooled under a load, which was chosen to bring six trial glasses near their measured densities. So fast a quench leaves more disorder than a real glass has, and the composition may really crystallise or unmix.", "cell": "Number 3 of 6. One cell's values scatter about the glass's.", "atoms_in_the_cell": {"Ge": 29, "S": 71}, "structure": {"method": "A learned potential's quench, last relaxed in r²SCAN+rVV10 by our DFT code.", "cubic_cell_side_angstrom": 14.524, "positions_angstrom": {"Ge": [[7.96, 2.87, 1.64], [12.25, 11.99, 10.63], [7.93, 14.05, 2.85], [10.19, 8.77, 2.57], [4.18, 9.23, 5.41], [13.66, 5.25, 0.16], [9.49, 8.98, 14.26], [1.11, 8.2, 14.13], [6.89, 11.08, 4.05], [10.8, 1.55, 2.78], [2.03, 10.04, 7.71], [14.12, 0.88, 7.57], [0.99, 2.34, 14.51], [0.65, 11.28, 12.87], [4.18, 6.92, 7.81], [13.23, 6.02, 5.59], [1.6, 6.42, 5.84], [3.84, 12.65, 12.16], [6.02, 0.09, 10.41], [4.97, 4.37, 0.82], [9.06, 13.43, 10.4], [4.01, 6.89, 14.34], [14.35, 11.92, 7.79], [13.31, 3.11, 11.96], [2.13, 13.64, 0.17], [10.67, 3.33, 14.18], [12.7, 2.59, 5.72], [5.93, 4.12, 8.82], [9.39, 10.15, 11.23]], "S": [[2.73, 3.2, 13.34], [11.43, 9.31, 0.79], [2.31, 8.22, 4.68], [8.37, 9.65, 4.98], [2.47, 9.23, 1.11], [11.45, 5.23, 0.53], [5.76, 5.71, 13.7], [2.39, 14.28, 12.59], [4.31, 2.44, 14.42], [7.71, 3.52, 10.07], [10.95, 13.59, 11.51], [11.62, 9.93, 11.1], [2.73, 10.72, 12.27], [6.68, 4.26, 6.69], [7.61, 14.22, 11.91], [8.92, 0.33, 8.7], [4.35, 9.03, 0.29], [10.09, 10.39, 4.12], [0.45, 12.2, 0.36], [6.93, 12.72, 5.57], [4.66, 12.86, 10.13], [14.34, 7.14, 1.08], [5.29, 6.14, 9.55], [4.28, 2.61, 9.16], [0.4, 5.38, 4.27], [14.13, 3.11, 9.87], [3.25, 5.21, 6.69], [9.43, 3.22, 3.26], [6.9, 0.09, 8.35], [0.01, 3.67, 1.43], [9.81, 7.39, 12.68], [11.07, 3.08, 12.0], [6.29, 4.0, 2.55], [5.63, 7.92, 6.46], [8.72, 10.81, 13.25], [8.26, 8.38, 1.52], [5.34, 12.89, 13.82], [14.05, 1.38, 13.11], [14.46, 6.69, 7.31], [1.61, 0.82, 1.48], [14.13, 12.76, 11.53], [2.57, 8.15, 8.79], [12.82, 1.8, 3.65], [8.62, 8.06, 11.12], [1.32, 11.37, 9.34], [0.27, 1.16, 9.68], [5.01, 9.99, 3.5], [0.16, 10.17, 6.46], [3.99, 12.53, 0.82], [8.45, 3.22, 7.02], [6.41, 14.38, 4.46], [11.93, 1.12, 7.21], [14.24, 5.05, 12.55], [7.54, 11.96, 2.12], [4.89, 1.95, 11.01], [2.39, 6.99, 12.81], [10.05, 14.12, 3.55], [12.05, 7.82, 5.04], [8.52, 11.4, 9.62], [9.13, 4.17, 8.69], [10.71, 6.92, 3.7], [3.36, 5.68, 1.59], [7.45, 0.77, 1.08], [0.31, 2.61, 6.33], [14.16, 9.32, 12.89], [3.74, 10.99, 6.69], [11.17, 1.36, 0.59], [11.63, 4.52, 5.94], [0.54, 13.66, 6.6], [12.27, 12.36, 8.42], [8.49, 3.77, 14.2]]}}, "density": {"method": "The volume that VASP's r²SCAN+rVV10 gave after the learned potential's quench.", "known_error": "It was about 4% under the measured density in 32 chalcogenide glasses and films.", "g_per_cm3": 2.38}, "thermal_conductivity": {"method": "Calculated by the harmonic theory of Allen and Feldman, in r²SCAN+rVV10 without spin, by our plane-wave PAW DFT code. That relaxed the cell's atoms again at its volume, to 0.003 eV/Å, and found its force constants by perturbation theory, at 300 eV and Γ. They were interpolated to 4×4×4 wavevectors, with the long-ranged forces of the Born charges. A mode's diffusivity sums its couplings to the others by the heat flux, and we gave that sum's delta function a Gaussian's standard deviation of 0.63 meV, which is four spacings of the lower half of the modes. The modes have Bose–Einstein statistics, and the structure is frozen at every temperature. Anharmonicity, the long free paths of sound waves, any electrons' heat and a film's interfaces are left out.", "known_error": "It usually reads low, and it failed its check on changes. For about 35 chalcogenide glasses and films at room temperature, it gave a median of about 0.75 of the measured value, and 0.6 to 1.15 for eight in ten. Most bulk selenides read about 0.7, as did Ge₂Sb₂Te₅, the best-measured film, while one laboratory's films and two Te-rich glasses mostly read high. It followed the changes among bulk Ge–Ga–Se glasses, but among like tellurides it did worse than assuming none. Other temperatures are unchecked, and many such glasses soften or crystallise below 600 K.", "at_300_k_w_per_m_k": 0.2, "along_x_y_and_z_at_300_k_w_per_m_k": [0.213, 0.242, 0.145], "by_temperature_w_per_m_k": {"100 K": 0.157, "150 K": 0.177, "200 K": 0.189, "250 K": 0.196, "300 K": 0.2, "400 K": 0.205, "500 K": 0.207, "600 K": 0.208}}, "dielectric_response": {"method": "Perturbation theory in r²SCAN+rVV10 by our DFT code, on one shifted k-point, with the ions' part from the harmonic modes at Γ. One soft mode can dominate that part in a cell.", "known_error": "These weren't checked against measurements, and defect levels in a quenched cell's gap can inflate them. In 99 chalcogenide cells the electronic constant was a median 6% above that of a method in VASP, and the static one 9%.", "electronic_dielectric_constant": 3.89, "static_dielectric_constant": 5.12, "mean_born_charges_e": {"Ge": 2.43, "S": -0.99}}, "run_times": ["r²SCAN+rVV10 relaxation, perturbation theory with a field and Allen–Feldman sums in our DFT code (100 atoms): 597 s on 16 vCPUs (AMD EPYC)."]}